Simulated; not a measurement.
{"formula": "MgZn2Se3", "space_group": "Cc", "property": "phonon spectrum", "method": {"name": "harmonic phonons by finite displacements in r²SCAN", "program": "The DFT code for the forces and phonopy 4.13 for the interpolation, with our own scripts for the force constants and sums", "known_error": "In our tests of r²SCAN on insulators without moments, the highest optical frequency at Γ, without any longitudinal shift, was typically 1.3% from the measured one (91 crystals) and the entropy at 298 K 1.2% (62), with nine in ten within about 6 and 4%, but one soft polar mode was 30% too low."}, "notes": ["The force constants are from frozen waves at 6 distinct wavevectors, on a superlattice that is at least 14 Å across.", "The LO–TO splitting is from Born charges and ε∞ found by perturbation theory with r²SCAN.", "The optical frequencies at Γ are without the shift of the longitudinal modes.", "The sums over the modes are given whether or not the crystal survives to each temperature, and leave out anharmonicity and thermal expansion.", "An instability between the calculated wavevectors could be missed, as could a weak one to a uniform strain.", "The Debye temperature is that of a Debye spectrum with the same mean frequency, and can lie far from the usual one, which rests on the sound waves.", "The dispersion's lines are in the reciprocal axes of the conventional cell, and run from Γ up to the wave that doubles the primitive cell. A point with * is interpolated, which is least sure for the lowest branches, and can make a real mode imaginary. At ζ = 0 the longitudinal modes have their shift for that direction.", "Wavevectors q are in the reciprocal axes of the conventional cell. After ≡ comes the shortest equivalent one.", "The remaining notes are on the crystal's structure and ground state.", "The gap in r²SCAN is typically 20 to 30% too narrow, by our tests."], "values": {"has_imaginary_modes": false, "highest_frequency_cm-1": 316, "optical_frequencies_at_gamma_cm-1": [55, 56, 70, 73, 77, 82, 98, 98, 104, 104, 161, 163, 167, 170, 173, 192, 194, 195, 196, 198, 201, 201, 203, 207, 208, 212, 213, 281, 282, 285, 288, 288, 299], "highest_longitudinal_frequency_at_gamma_cm-1": 316, "frequencies_at_zone_boundary_cm-1": {"q = (0, 0, 1/2)": [43, 43, 44, 44, 72, 72, 77, 77, 99, 99, 103, 103, 115, 115, 162, 162, 169, 169, 193, 193, 197, 197, 200, 200, 207, 207, 212, 212, 219, 219, 280, 280, 286, 286, 308, 308], "q = (1, 0, 0) ≡ (0, 1, 0)": [44, 48, 55, 55, 64, 69, 74, 75, 81, 85, 97, 97, 109, 115, 164, 166, 174, 186, 192, 194, 196, 199, 200, 202, 204, 207, 210, 210, 217, 222, 283, 284, 291, 295, 297, 306], "q = (1/2, 1/2, 0)": [48, 56, 59, 68, 69, 71, 75, 83, 89, 92, 95, 101, 110, 124, 152, 158, 161, 167, 193, 196, 200, 200, 203, 204, 207, 208, 210, 211, 215, 223, 281, 284, 288, 292, 297, 310], "q = (1/2, 1/2, 1/2)": [54, 55, 59, 62, 63, 67, 74, 75, 77, 79, 87, 91, 121, 130, 146, 152, 173, 186, 196, 197, 199, 201, 202, 202, 205, 208, 209, 211, 218, 221, 284, 286, 290, 293, 300, 307], "q = (1, 0, 1/2) ≡ (0, 1, 1/2)": [62, 62, 69, 69, 71, 71, 74, 74, 82, 82, 95, 95, 130, 130, 144, 144, 160, 160, 198, 198, 200, 200, 205, 205, 208, 208, 213, 213, 217, 217, 284, 284, 288, 288, 307, 307]}, "dispersion_cm-1": {"(ζ, 0, 0)": {"ζ = 0": [0, 0, 0, 55, 56, 70, 73, 77, 82, 98, 98, 103, 104, 161, 163, 167, 170, 173, 192, 194, 195, 198, 201, 201, 203, 204, 207, 211, 213, 224, 282, 283, 286, 288, 299, 314], "ζ = 1/2*": [40, 46, 67, 67, 70, 73, 76, 77, 82, 94, 98, 103, 114, 136, 138, 156, 167, 169, 193, 194, 199, 200, 202, 203, 208, 208, 212, 212, 215, 223, 281, 283, 289, 292, 298, 308], "ζ = 1": [44, 48, 55, 55, 64, 69, 74, 75, 81, 85, 97, 97, 109, 115, 164, 166, 174, 186, 192, 194, 196, 199, 200, 202, 204, 207, 210, 210, 217, 222, 283, 284, 291, 295, 297, 306]}, "(0, ζ, 0)": {"ζ = 0": [0, 0, 0, 55, 56, 70, 73, 77, 82, 98, 99, 104, 104, 161, 163, 167, 170, 173, 194, 195, 196, 196, 198, 201, 202, 204, 209, 210, 212, 227, 281, 283, 285, 288, 298, 316], "ζ = 1/2*": [24, 39, 57, 60, 65, 67, 74, 74, 79, 87, 91, 91, 101, 144, 165, 166, 173, 181, 188, 196, 197, 198, 201, 203, 204, 206, 207, 210, 216, 224, 282, 284, 289, 290, 298, 312], "ζ = 1": [44, 48, 55, 55, 64, 69, 74, 75, 81, 85, 97, 97, 109, 115, 164, 166, 174, 186, 192, 194, 196, 199, 200, 202, 204, 207, 210, 210, 217, 222, 283, 284, 291, 295, 297, 306]}, "(0, 0, ζ)": {"ζ = 0": [0, 0, 0, 55, 56, 70, 73, 77, 82, 98, 98, 103, 104, 161, 163, 167, 170, 173, 192, 194, 195, 198, 199, 201, 203, 207, 208, 211, 213, 224, 281, 282, 285, 288, 299, 314], "ζ = 1/4*": [25, 25, 53, 53, 58, 71, 74, 79, 80, 99, 99, 101, 104, 151, 163, 163, 168, 170, 192, 195, 196, 197, 200, 201, 206, 207, 211, 211, 214, 222, 281, 281, 285, 287, 302, 312], "ζ = 1/2": [43, 43, 44, 44, 72, 72, 77, 77, 99, 99, 103, 103, 115, 115, 162, 162, 169, 169, 193, 193, 197, 197, 200, 200, 207, 207, 212, 212, 219, 219, 280, 280, 286, 286, 308, 308]}}, "density_of_states": {"bin_width_cm-1": 20, "percent_of_modes": [0, 1, 6, 15, 10, 3, 2, 5, 7, 9, 23, 2, 0, 0, 12, 4]}, "mean_frequency_cm-1": 166, "mean_frequency_by_element_cm-1": {"Mg": 254, "Zn": 143, "Se": 152}, "debye_temperature_of_the_mean_frequency_K": 319, "widest_gap_cm-1": 52, "branch_groups": [{"branches": 30, "range_cm-1": [0, 228], "kinetic_energy_percent": {"Se": 56, "Zn": 40}}, {"branches": 6, "range_cm-1": [280, 316], "kinetic_energy_percent": {"Mg": 80, "Se": 19}}], "zero_point_energy_meV_per_atom": 30.9, "vibrational_free_energy_meV_per_atom": {"50 K": 30, "100 K": 26, "200 K": 5, "298 K": -26, "600 K": -164, "1000 K": -407}, "vibrational_entropy_J_per_K_mol_atoms": {"50 K": 4.5, "100 K": 12.6, "200 K": 25.8, "298 K": 34.9, "600 K": 51.7, "1000 K": 64.4}, "isochoric_heat_capacity_J_per_K_mol_atoms": {"50 K": 7.9, "100 K": 15.8, "200 K": 21.8, "298 K": 23.4, "600 K": 24.5, "1000 K": 24.8}, "isochoric_specific_heat_at_298_K_J_per_g_K": 0.358, "mean_on_site_force_constant_N_per_m": {"Mg": 101, "Zn": 96, "Se": 129}, "rms_displacement_along_one_axis_at_298_K_Å": {"Mg": 0.118, "Zn": 0.117, "Se": 0.103}, "rms_displacement_along_one_axis_at_0_K_Å": {"Mg": 0.06, "Zn": 0.049, "Se": 0.043}, "rms_displacement_by_axis_at_298_K_Å": {"Mg": {"a": 0.117, "b": 0.117, "c": 0.12}, "Zn": {"a": 0.116, "b": 0.116, "c": 0.118}, "Se": {"a": 0.102, "b": 0.102, "c": 0.105}}}, "structure": {"cell": {"a": 7.051, "b": 12.238, "c": 7.042, "beta": 109.34}, "sites": [["Mg", "4a", 0, 0.0856, 0], ["Zn", "4a", 0.0007, 0.2527, 0.5005], ["Zn", "4a", 0.0019, 0.4172, 0.0005], ["Se", "4a", 0.37, 0.411, 0.1162], ["Se", "4a", 0.3714, 0.2432, 0.629], ["Se", "4a", 0.3861, 0.0824, 0.1296]], "relaxed_in": "r²SCAN", "starting_structure": "a calculated one from the Alexandria database"}, "ground_state": {"method": "r²SCAN", "program": "dft", "energy_above_hull_meV_per_atom": 13, "magnetic_order": "none"}, "notes_on_the_results": {"notes": ["The zone's boundary is listed only where a wave doubles the cell. The softest mode there has 57% of its kinetic energy on Se and 37% on Zn, and moves the atoms mostly along a."]}, "run_times": {"this_property": ["r²SCAN single point (12 atoms, 128 k-points): 46 s on 4 vCPUs (AMD EPYC).", "r²SCAN single point, 162 runs: from 14 s (12 atoms, 128 k-points) to 75 s (24 atoms, 64 k-points) on 16 vCPUs (AMD EPYC), summing to 99 min.", "r²SCAN DFPT permittivity and Born charges with their ground state (12 atoms, 60 k-points, 5×5×5 k-mesh for the density and further k-points of its own for the field's response): 1.7 min on 16 vCPUs (Intel Xeon).", "phonopy, phonon spectrum and thermal properties from given force constants (12 atoms): 5 s on 4 vCPUs (AMD EPYC).", "phonopy, phonon density of states from given force constants (12 atoms): 3 s on 4 vCPUs (AMD EPYC).", "phonopy, phonon dispersion from given force constants (12 atoms): 2 s on 4 vCPUs (AMD EPYC).", "Together these used 27 vCPU-hours."]}}